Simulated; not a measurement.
{"formula": "C26H22Bi2Br6S4", "space_group": "P-1", "property": "surface energy and band edges", "of": {"face": "(0 1 0)", "terminations": ["H, with H at 0.23 Å, C at 0.72 Å, H at 1.18 Å, H at 1.34 Å, CHS at 2.09 Å, 2 C (out of C2Br) at 2.56 Å and C at 3.48 Å beneath it as cut", "Br (out of C2Br), with 2 Br at 0.18 Å, H at 0.83 Å, H at 1.07 Å, C at 1.55 Å, Bi at 1.64 Å, Bi at 1.76 Å, H at 2.01 Å, H at 2.18 Å and CHS at 2.92 Å beneath it as cut"]}, "method": {"name": "r²SCAN+rVV10 on a slab, with HSE06 for the band edges that are marked so", "program": "dft", "known_error": "In our tests on ten faces, ionisation energies were on average 0.4 eV off in HSE06 and 0.8 in r²SCAN, and up to 1.1 and 1.7 too low (MgO), and seven faces' affinities 0.3 and 0.4 eV off on average, and up to 0.9 and 1.2; the surface energy is untested."}, "notes": ["The band edges are the crystal's own, and leave out the face's states in the gap, which either side may hold.", "Layers, chains or molecules can stay where the learned potential left them, with forces under the limit, so the outer atoms' moves are unsure.", "The cut isn't flat, but goes round some atoms.", "The cut breaks 1.1 Bi–S (2.98 Å) bonds per nm², besides 1.1 Bi–S (3.39 Å) contacts, for the two new faces together.", "The slab's two sides differ, so its energy and stress are their means, and any pair of numbers is in the order of the terminations.", "The slab is bare and stoichiometric. A learned potential (PET-OMat) chose its cut and starting positions, from which r²SCAN+rVV10 relaxed it, with its middle held. A reconstruction may have been missed.", "The remaining notes are on the crystal's structure and ground state.", "Without spin–orbit coupling, the gap in r²SCAN+rVV10 of a compound of Pb, Bi or Po can be far wider than the real one, as it is in PbTe and Bi₂Te₃.", "With spin–orbit coupling a gap in r²SCAN+rVV10 is usually too narrow, so it needn't be nearer the real one than the gap without."], "structure": {"cell": {"a": 6.835, "b": 9.502, "c": 13.503, "alpha": 78.51, "beta": 89.01, "gamma": 71.33}, "sites": [["C", "2i", 0.0641, 0.4582, 0.1022], ["C", "2i", 0.1005, 0.0164, 0.1581], ["C", "2i", 0.0886, 0.5894, 0.9316], ["C", "2i", 0.1082, 0.1956, 0.7976], ["C", "2i", 0.1545, 0.5495, 0.0344], ["C", "2i", 0.1714, 0.308, 0.7339], ["C", "2i", 0.2054, 0.5241, 0.3726], ["C", "2i", 0.1936, 0.1393, 0.896], ["C", "2i", 0.3051, 0.6032, 0.0692], ["C", "2i", 0.3255, 0.3556, 0.7672], ["C", "2i", 0.3441, 0.1895, 0.9302], ["C", "2i", 0.4151, 0.2965, 0.8659], ["C", "2i", 0.4324, 0.6514, 0.0994], ["Bi", "2i", 0.2332, 1.0066, 0.5958], ["H", "2i", 0.0489, 0.902, 0.8715], ["H", "2i", 0.1137, 0.4266, 0.1816], ["H", "2i", 0.1626, 0.6553, 0.8783], ["H", "2i", 0.1883, 0.9641, 0.0993], ["H", "2i", 0.144, 0.0547, 0.946], ["H", "2i", 0.1904, 0.0718, 0.1929], ["H", "2i", 0.23, 0.4028, 0.3857], ["H", "2i", 0.2449, 0.5648, 0.2963], ["H", "2i", 0.2991, 0.548, 0.4274], ["H", "2i", 0.3727, 0.4422, 0.7175], ["H", "2i", 0.4078, 0.1469, 1.0075], ["S", "2i", 0.0709, 0.8691, 0.2566], ["S", "2i", 0.0653, 0.3785, 0.6083], ["Br", "2i", 0.0054, 0.8073, 0.6082], ["Br", "2i", 0.4569, 0.8295, 0.4587], ["Br", "2i", 0.4633, 0.8251, 0.7614]], "relaxed_in": "r²SCAN+rVV10", "starting_structure": "a measured one from the Crystallography Open Database", "slab": {"atoms": 180, "thickness_A": 26.4, "surface_cell": {"a": 6.83, "b": 13.5, "gamma": 91.0}}}, "values": {"mean_surface_energy_J_per_m2": 0.17, "ionisation_energy_eV": [5.08, 5.75], "electron_affinity_eV": [2.9, 3.57], "ionisation_energy_hse06_eV": [5.41, 6.04], "electron_affinity_hse06_eV": [2.67, 3.3], "filled_surface_states_above_valence_top_eV": 0.28, "empty_surface_states_below_conduction_bottom_eV": 0.18, "mean_tensile_surface_stress_averaged_over_directions_N_per_m": 0.0, "outer_atoms_move_out_from_slab_middle_A": [{"H": 0.16}, {"Br": -0.05}]}, "ground_state": {"method": "r²SCAN+rVV10", "program": "dft", "energy_above_hull_meV_per_atom": 176, "magnetic_order": "none"}, "notes_on_the_results": {"notes": ["The values leave out spin–orbit coupling, which takes the crystal's gap from 2.18 to 1.62 eV, and can move both band edges."]}, "run_times": {"this_property": ["The learned potential PET-OMat, first guess at the structure, which DFT may not use (60 atoms): 21 s on 4 vCPUs (Intel Xeon).", "The learned potential PET-OMat, screening and relaxations of candidate slabs, 4 runs: from 5.5 min (at most 128 atoms, 1 face) to 33 min (at most 128 atoms, 11 faces) on 16 vCPUs, summing to 64 min.", "r²SCAN+rVV10 relaxation in a fixed cell, 8 runs (cell with vacuum): from 67 s (180 atoms, 3 k-points, 7 steps) to 7.0 min (180 atoms, 6 k-points, 19 steps) on 16 vCPUs (Intel Xeon), summing to 36 min.", "r²SCAN+rVV10 single point, 16 runs: from 10 s (60 atoms, 18 k-points) to 2.8 min (300 atoms, 4 k-points, cell with vacuum) on 16 vCPUs, summing to 17 min.", "r²SCAN+rVV10 single point with band energies, 6 runs: from 8 s (60 atoms, 12 k-points, bands at 1 k-point) to 6.5 min (300 atoms, 4 k-points, bands at 10 k-points, cell with vacuum) on 16 vCPUs (Intel Xeon), summing to 19 min.", "HSE06 single point with band energies (60 atoms, 12 k-points, bands at 6 k-points): 52 s on 32 vCPUs (AMD EPYC).", "HSE06 single point, 4 runs (cell with vacuum): from 57 s (120 atoms, 2 k-points) to 3.1 min (180 atoms, 1 k-point) on 16 vCPUs (Intel Xeon), summing to 8.4 min.", "Together these used 39 vCPU-hours.", "These runs were for 4 cuts of its faces together."]}}